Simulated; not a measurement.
{"formula": "Cd12Ge17B8O58", "space_group": "P-4", "property": "an insulator's quasiparticle gap, as photoemission measures it", "method": {"name": "G₀W₀, starting from the crystal as relaxed in r²SCAN", "program": "dft", "settings": {"start": "HSE06"}, "as_run": ["G₀W₀ from HSE06, by the DFT code, on the structure that r²SCAN relaxed in the DFT code, with the screening's full dependence on frequency and without spin–orbit coupling or phonons."], "by_quantity": ["band gap, least direct gap: G₀W₀ from HSE06"], "in_general": "One step of many-body perturbation theory corrects a starting functional's band edges for screened exchange and correlation. Excitons, phonons and spin–orbit coupling, which usually lower absorption edges, are left out. Started from r²SCAN it averaged 0.1 eV above 24 simple solids' measured gaps, and started from HSE06 0.3, scattering by 0.2. From r²SCAN, shallow filled d levels left gaps too narrow, by 1.4 eV in CuCl and 0.5 in ZnO, probably partly because our basis is incomplete. The DFT code calculates the quasiparticle levels. Our own scripts extrapolate them in plane waves and k-points, interpolate the corrections onto the crystal's denser bands, and for heavy atoms may estimate spin–orbit coupling from its effect in r²SCAN."}, "notes": ["G₀W₀ from HSE06, by the DFT code, on the structure that r²SCAN relaxed in the DFT code, with the screening's full dependence on frequency and without spin–orbit coupling or phonons."], "structure": {"cell": {"a": 14.967, "c": 4.707}, "sites": [["Cd", "4h", 0.0108, 0.3244, 0.4862], ["Cd", "4h", 0.1067, 0.8536, 0.4889], ["Cd", "4h", 0.2459, 0.6387, 0.4981], ["Ge", "1a", 0, 0, 0], ["Ge", "4h", 0.1042, 0.514, 0.9999], ["Ge", "4h", 0.1916, 0.2832, 0.0001], ["Ge", "4h", 0.2166, 0.4228, 0.4982], ["Ge", "4h", 0.3553, 0.463, 0.9926], ["B", "4h", 0.0272, 0.185, 0.9605], ["B", "4h", 0.1185, 0.708, 0.9735], ["O", "2g", 0, 0.5, 0.1769], ["O", "4h", 0.0219, 0.0952, 0.7983], ["O", "4h", 0.0343, 0.1784, 0.2562], ["O", "4h", 0.0506, 0.7666, 0.848], ["O", "4h", 0.1019, 0.6183, 0.8302], ["O", "4h", 0.1066, 0.2278, 0.8145], ["O", "4h", 0.1128, 0.433, 0.731], ["O", "4h", 0.1216, 0.7068, 0.273], ["O", "4h", 0.1429, 0.3493, 0.2668], ["O", "4h", 0.1859, 0.52, 0.2682], ["O", "4h", 0.2053, 0.7382, 0.835], ["O", "4h", 0.2568, 0.3291, 0.7271], ["O", "4h", 0.2813, 0.5033, 0.7277], ["O", "4h", 0.3127, 0.3943, 0.2622], ["O", "4h", 0.3993, 0.5585, 0.1639]], "relaxed_in": "r²SCAN", "starting_structure": "a measured one from the Crystallography Open Database"}, "values": {"band_gap_by_G₀W₀_from_HSE06_in_eV": 5.0, "least_direct_gap_by_G₀W₀_from_HSE06_in_eV": 5.19, "excess_of_the_least_direct_gap_over_the_band_gap_by_G₀W₀_from_HSE06_in_eV": 0.19}, "notes_on_the_results": {"notes": ["Band gap by G₀W₀: 5.00 eV, indirect, from Z to Γ. The least direct gap is 5.19 eV, at Γ.", "In HSE06, G₀W₀'s two edge states lie 3.79 eV apart. With bare exact exchange in place of HSE06's exchange and correlation they would lie 12.3 eV apart, so screening takes back 7.3 eV. The quasiparticles' weights Z are 0.81 at the top and 0.86 at the bottom.", "Convergence: 6 k-points, with the screening and the empty bands cut off at 100 eV, give an unconverged 4.61 eV. Extrapolating the mesh, from 4 and 6 points, changes that by −0.02 eV. Extrapolating the basis, by runs with harder PAW files and cutoffs of up to 260 eV on a coarser mesh, from r²SCAN, and by a remainder that is fitted to higher cutoffs in small cells, changes it by +0.40 eV. The numerical error is about ±0.08 eV, mostly from the basis."], "on_the_method": {"caveats": ["The numerical error is about ±0.08 eV, mostly from the basis."], "uncertainty_of_the_calculation": {"band gap": "0.08 eV"}}}, "run_times": {"this_calculation": ["G₀W₀@HSE06 quasiparticle energies with their ground state, 2 runs (95 atoms, 2,819 bands, 100 eV screening cutoff): 5.1 min (4 k-points) and 11 min (6 k-points) on 60 vCPUs (AMD EPYC).", "G₀W₀@r²SCAN quasiparticle energies with their ground state (95 atoms, 2 k-points, 2,819 bands, 100 eV screening cutoff): 2.9 min on 16 vCPUs (Intel Xeon).", "G₀W₀@r²SCAN quasiparticle energies with their ground state, 3 runs (95 atoms, 2 k-points): from 2.3 min (3,001 bands, 105 eV screening cutoff) to 39 min (10,463 bands, 260 eV screening cutoff) on 60 vCPUs (AMD EPYC), summing to 48 min.", "r²SCAN single point with band energies, 2 runs (95 atoms, 12 k-points): 40 s (bands at 3 k-points) and 51 s (bands at 1 k-point) on 16 vCPUs.", "r²SCAN+SOC single point with band energies (95 atoms, 12 k-points, with a search for the band edges over many further k-points): 7.0 min on 16 vCPUs (AMD EPYC).", "Together these used 67 vCPU-hours."]}}